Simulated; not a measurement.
{"formula": "BaGa2Sn2", "space_group": "I4/mmm", "property": "orbital make-up of the electronic states", "method": {"name": "r²SCAN, with Löwdin's projections of the states", "program": "our DFT code", "known_error": "In our tests on 61 crystals, our DFT code and VASP agreed within 0.05 eV on a centre and 1 point on a share nine times in ten, but another choice of orbitals often changes a share by 10 to 60% of itself, and typically moves a centre by 0.1 eV, or by 0.3 for an early metal's d and 0.7 for a metal's p."}, "notes": ["Our DFT code projects the states on free atoms' orbitals, made orthogonal by Löwdin's method, and our own script averages over energy, so counts and shares are approximate.", "A shell's centre is the mean energy of the middle 80% of its filled states, over all its element's atoms, and its marks are the means around their 10% and 90% points. Its count includes its share of the bonds, so a formally empty shell has one too.", "Energies are from the Fermi level, and states are counted down to −17 eV. A shell may have gaps between its marks, so its centre is a mean and needn't be a level. Weight in a distant band can pull a mark far out, and the centre too.", "Densities of states are of both spins, and are converged to about 5%, except beside narrow peaks and in dips. Those at the Fermi level are averaged over about 0.1 eV, so beside a steep edge they take in its tail.", "The rest of the states lies in shells that aren't named, such as most elements' outer s, or in no orbital, as between the atoms. Most metals' empty p shells aren't projected on, so their neighbours' counts and shares take in part of that weight.", "The empty d shell of Ba is projected on for the shares, and not for the counts.", "The d shell of Ba is wide enough to take in part of the neighbours' states, so its weight at the Fermi level can be too high.", "These states are calculated without spin–orbit coupling, which would split Ba 5p and Sn 5p.", "The remaining notes are on the crystal's structure and ground state.", "r²SCAN puts grey tin, the reference for Sn, about 0.1 eV per atom too far below white tin, the metal (against the real difference in Mehl et al., arXiv:2010.07168). So a metal's formation energy can be about 0.1 eV too high for each Sn atom, as our fit to measured intermetallics also finds, with a wide scatter. That changes its energy above the hull only where elemental Sn is a competing phase."], "structure": {"cell": {"a": 5.116, "c": 10.574}, "sites": [["Ba", "2a", 0, 0, 0], ["Ga", "4d", 0, 0.5, 0.25], ["Sn", "4e", 0, 0, 0.3625]], "relaxed_in": "r²SCAN", "starting_structure": "a calculated one from the Alexandria database"}, "values": {"filled_shells": {"Ba 5p": {"electrons_per_atom": 6.0, "centre_eV": -14.51, "lower_mark_eV": -14.6, "upper_mark_eV": -14.2}, "Ga 4s": {"electrons_per_atom": 1.4, "centre_eV": -5.96, "lower_mark_eV": -9.7, "upper_mark_eV": -1.4}, "Ga 4p": {"electrons_per_atom": 2.2, "centre_eV": -3.41, "lower_mark_eV": -9.1, "upper_mark_eV": -0.6}, "Sn 5s": {"electrons_per_atom": 1.3, "centre_eV": -7.9, "lower_mark_eV": -10.1, "upper_mark_eV": -3.7}, "Sn 5p": {"electrons_per_atom": 2.8, "centre_eV": -3.37, "lower_mark_eV": -7.5, "upper_mark_eV": -1.1}}, "states_at_the_fermi_level_per_eV_per_atom": 0.35, "mean_states_per_eV_per_atom_in_ranges_from_the_fermi_level": {"−1.5 to 0 eV": 0.32, "−0.3 to 0 eV": 0.37, "0 to 0.3 eV": 0.4, "0 to 1.5 eV": 0.49}, "shares_at_the_fermi_level_percent": {"Ga 4p": 38, "Sn 5p": 20, "Ba 5d": 20, "Ga 4s": 11, "Sn 5s": 6, "the rest": 5}, "states_at_the_fermi_level_per_eV_per_atom_of_its_element": {"Ba 5d": 0.35, "Ga 4s": 0.095, "Ga 4p": 0.33, "Sn 5s": 0.049, "Sn 5p": 0.18}}, "ground_state": {"method": "r²SCAN", "program": "our DFT code", "energy_above_hull_meV_per_atom": 52, "magnetic_order": "none"}, "notes_on_the_results": {"notes": ["Within 1.5 eV of the Fermi level the density of states, per eV and atom and averaged over about 0.1 eV, is highest (0.71) at the upper end of that range. Within 1.5 eV of the Fermi level it is lowest (0.22) at −0.65 eV.", "The remaining notes are on the crystal's structure and ground state.", "Another structure of this formula, one from Alexandria in space group I4/mmm too but with its atoms arranged differently, lies 18 meV per atom below the crystal."]}, "run_times": {"this_property": ["Our DFT code, r²SCAN single point with density of states, 2 runs (5 atoms, 8×8×8 k-mesh, 14×14×14 k-mesh for the density of states): 45 s each on 4 vCPUs (Intel Xeon).", "Of these, the runs added for the analysis of the shells (methods run: r²SCAN) used 3.0 vCPU-minutes.", "Of these, the runs added for the analysis of the Fermi level (methods run: r²SCAN) used 3.0 vCPU-minutes.", "A calculation may also rest on runs that weren't added for it."]}}